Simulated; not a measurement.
{"formula": "Ba2Eu3Si7", "space_group": "P-62m", "property": "plasma frequency and Fermi velocity", "method": {"name": "r²SCAN", "program": "The DFT code and BoltzTraP2 26.3.1", "known_error": "In our tests on 28 metals, its plasma frequencies missed the measured ones by 13% in the median and were mostly too high, most of all in the magnets Fe and FeSn, at 1.7 and 2.6 times the measured."}, "notes": ["BoltzTraP2 interpolated the bands from 84 irreducible k-points. The sums over the Fermi surface are at 300 K, without spin–orbit coupling. The plasma frequency is Drude's, unscreened. All electrons are taken to have one mean free path λ, which isn't calculated. Correlations that make electrons heavier are left out.", "These are the figures of the magnetic order that is given, and can change much with that order.", "The remaining notes are on the crystal's structure and ground state.", "r²SCAN puts Eu's filled 4f levels too high, which narrows the gap of a compound of divalent Eu or closes it, and its volume can be 5% too small.", "r²SCAN can choose the wrong magnetic order in a metal."], "caution": "Some of these results are doubtful; see the notes after them.", "values": {"plasma_frequency_eV": 1.18, "rms_fermi_velocity_1e5_m_per_s": 1.66, "resistivity_times_mean_free_path_1e-16_ohm_m2": 71.2, "lowest_plasma_frequency_eV": 0.56, "highest_plasma_frequency_eV": 1.89, "resistivity_times_mean_free_path_along_best_axis_1e-16_ohm_m2": 31.1, "resistivity_times_mean_free_path_along_worst_axis_1e-16_ohm_m2": 200}, "structure": {"cell": {"a": 9.246, "c": 4.113}, "sites": [["Ba", "2c", "1/3", "2/3", 0], ["Eu", "3g", 0.2529, 0, 0.5], ["Si", "1a", 0, 0, 0], ["Si", "3f", 0.7426, 0, 0], ["Si", "3g", 0.6015, 0, 0.5]], "relaxed_in": "r²SCAN", "starting_structure": "a calculated one from the Materials Project"}, "ground_state": {"method": "r²SCAN", "program": "dft", "energy_above_hull_meV_per_atom": 0, "magnetic_order": "antiferromagnetic"}, "notes_on_the_results": {"notes": ["The plasma frequency is 0.56 eV in the ab plane and 1.89 along c, with a root mean square of 1.18. On their own k-mesh, these sums have 0.49 states per eV and atom at the Fermi level.", "The resistivity times λ is 200 × 10⁻¹⁶ Ω m² in the ab plane and 31.1 along c, with a harmonic mean of 71.2.", "Its free electrons move almost only along one direction. Such a metal often opens a gap by a Peierls distortion, which needs a larger cell or less symmetry than the relaxation allows."]}, "run_times": {"this_property": ["r²SCAN single point with band energies, 5 runs (24 atoms, 162 k-points, spin-polarised): from 59 s (bands at 20 k-points) to 4.1 min (bands at 320 k-points) on 16 vCPUs (AMD EPYC), summing to 12 min.", "BoltzTraP2, band interpolation and Boltzmann transport, 3 runs (24 atoms, 48 bands): from 6 s (84 irreducible k-points) to 8 s (40 irreducible k-points) on 4 vCPUs (Intel Xeon), summing to 21 s.", "Together these used 3.2 vCPU-hours."]}}